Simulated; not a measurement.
{"formula": "Ti2Ru3Sb2", "space_group": "R3m", "property": "relaxed structure and formation energy", "method": {"name": "r²SCAN", "program": "dft", "known_error": "On compounds other than oxides and halides in our tests, it missed measured formation enthalpies by 0.06 eV per atom and volumes by 1.6% on average. Its competing phases and elements may have used one too. Put on one zero, their energies agreed within 0.13 meV per atom in nine of ten, but about one magnetic run in fifty ended in another state."}, "notes": ["A learned potential took the relaxation's first steps, and DFT finished it. No distortion of lower symmetry was looked for, except any that an order of spins or orbitals brings, so the crystal may be unstable against one.", "The values with spin–orbit coupling rest on a further run, with no atom moved. All the others leave it out.", "The hull is built from a list of measured and predicted phases of these elements, in the same method. Most of those were relaxed by a learned potential and then loosely by DFT, which in a few left the potential's cell as it was.", "In our tests the cohesive energies of 22 transition metals missed by 0.4 eV per atom on average, and a compound carries its elements' errors in proportion.", "A label such as Ti1 counts that element's sites, in the structure's order.", "The formation energy is relative to ω-Ti (lower in r²SCAN than its usual form), hcp Ru and rhombohedral Sb.", "Our list of phases has no other structure of this formula, so none was compared."], "caution": "Some of these results are doubtful; see the notes after them.", "structure": {"cell": {"a": 4.375, "c": 21.272}, "sites": [["Ti", "3a", 0, 0, 0], ["Ti", "3a", 0, 0, 0.4925], ["Ru", "3a", 0, 0, 0.1241], ["Ru", "3a", 0, 0, 0.6186], ["Ru", "3a", 0, 0, 0.8724], ["Sb", "3a", 0, 0, 0.2528], ["Sb", "3a", 0, 0, 0.7426]], "relaxed_in": "r²SCAN", "before_relaxation": {"source": "a calculated one from the Open Quantum Materials Database", "space_group": "R3m", "cell": {"a": 4.388, "c": 21.331}, "sites": [["Ti", "3a", 0, 0, 0], ["Ti", "3a", 0, 0, 0.4922], ["Ru", "3a", 0, 0, 0.1237], ["Ru", "3a", 0, 0, 0.6185], ["Ru", "3a", 0, 0, 0.8721], ["Sb", "3a", 0, 0, 0.2529], ["Sb", "3a", 0, 0, 0.742]]}}, "values": {"formation_energy_eV_per_atom": -0.645, "energy_above_hull_meV_per_atom": 0, "cohesive_energy_eV_per_atom": 5.41, "band_gap_eV": 0.55, "gap_is_direct": false, "least_direct_gap_eV": 0.99, "density_g_per_cm3": 9.08, "volume_Å3_per_atom": 16.79, "magnetic_order": "none", "formation_energy_with_spin_orbit_eV_per_atom": -0.64, "band_gap_with_spin_orbit_eV": 0.54, "least_direct_gap_with_spin_orbit_eV": 0.97, "dimensions_of_bonding": 3, "is_polar": true, "nearest_neighbours_Å": {"Ru–Sb": 2.62, "Ti–Ru": 2.63}, "neighbours": {"Ti1": "5 Ru (1 at 2.64, 1 at 2.71 and 3 at 2.73 Å) and 6 Sb (3 at 3.00 and 3 at 3.05 Å)", "Ti2": "7 Ru (3 at 2.63, 1 at 2.68 and 3 at 2.71 Å) and 6 Sb (3 at 3.08 and 3 at 3.22 Å)", "Ru1": "4 Ti (3 at 2.63 and 1 at 2.64 Å), 4 Sb (3 at 2.73 and 1 at 2.74 Å) and 3 Ru at 3.06 Å", "Ru2": "4 Sb (3 at 2.62 and 1 at 2.64 Å), 4 Ti (1 at 2.68 and 3 at 2.73 Å) and 3 Ru at 3.04 Å", "Ru3": "4 Ti at 2.71 Å, 4 Sb (3 at 2.72 and 1 at 2.76 Å) and 6 Ru (3 at 3.04 and 3 at 3.06 Å)", "Sb1": "7 Ru (3 at 2.62, 3 at 2.72 and 1 at 2.74 Å) and 6 Ti (3 at 3.05 and 3 at 3.22 Å)", "Sb2": "5 Ru (1 at 2.64, 3 at 2.73 and 1 at 2.76 Å) and 6 Ti (3 at 3.00 and 3 at 3.08 Å)"}, "lowest_mixture_of_other_formulas": [{"formula": "TiRu", "space_group": "Pm-3m", "share_of_atoms": 0.571, "formation_energy_eV_per_atom": -0.839, "structure_is_from": "the Materials Project"}, {"formula": "RuSb2", "space_group": "Pnnm", "share_of_atoms": 0.429, "formation_energy_eV_per_atom": -0.286, "structure_is_from": "the Materials Project"}], "energy_above_that_mixture_meV_per_atom": -44}, "notes_on_the_results": {"notes": ["With a gap as narrow as this crystal's, r²SCAN can put the wrong valley lowest, as it does in Ge.", "The relaxed crystal is itself among the listed phases, one from OQMD.", "No moments survive from a start with parallel spins.", "The band gap is indirect, from Γ to the zone-boundary point k = (0, 0.5, 1). The least direct gap lies at Γ. Here k is in the reciprocal axes of the conventional cell.", "Without spin–orbit coupling, a narrow gap in r²SCAN of a compound of Sb, Te, Hg or Tl can be too wide as well as too narrow."]}, "run_times": {"relaxation_and_ground_state": ["The learned potential PET-MAD, first guess at the structure, which DFT may not use (7 atoms): 13 s on 4 vCPUs (AMD EPYC).", "r²SCAN single point, 3 runs (7 atoms): from 6 s (108 k-points) to 10 s (392 k-points) on 4 vCPUs (AMD EPYC), summing to 25 s.", "r²SCAN relaxation (7 atoms, 196 k-points, 6 steps): 15 s on 4 vCPUs (AMD EPYC).", "r²SCAN single point with band energies, 2 runs (7 atoms, 196 k-points): 8 s (bands at 8 k-points) and 14 s (bands at 98 k-points) on 4 vCPUs (AMD EPYC).", "r²SCAN+SOC single point with band energies (7 atoms, 108 k-points, bands at 9 k-points): 19 s on 4 vCPUs (AMD EPYC).", "Together these used 6.3 vCPU-minutes."]}}